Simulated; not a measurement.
{"formula": "K4NaMg3F12", "space_group": "Im-3m", "property": "orbital make-up of the electronic states", "method": {"name": "r²SCAN, with Löwdin's projections of the states", "program": "our DFT code", "known_error": "In our tests on 61 crystals, our DFT code and VASP agreed within 0.05 eV on a centre and 1 point on a share nine times in ten, but another choice of orbitals often changes a share by 10 to 60% of itself, and typically moves a centre by 0.1 eV, or by 0.3 for an early metal's d and 0.7 for a metal's p."}, "notes": ["Our DFT code projects the states on free atoms' orbitals, made orthogonal by Löwdin's method, and our own script averages over energy, so counts and shares are approximate.", "A shell's centre is the mean energy of the middle 80% of its filled states, over all its element's atoms, and its marks are the means around their 10% and 90% points. Its count includes its share of the bonds, so a formally empty shell has one too.", "What a shell has below the lowest energy that is counted, as in the 2s bands of N, O and F, is left out, so its count can be short.", "Energies are from the Fermi level, and states are counted down to −12 eV, or −17 for K 3p. A shell may have gaps between its marks, so its centre is a mean and needn't be a level. Weight in a distant band can pull a mark far out, and the centre too.", "Densities of states are of both spins, and are converged to about 5%, except beside narrow peaks and in dips. Those at the Fermi level are averaged over about 0.1 eV, so beside a steep edge they take in its tail.", "The empty d shell of K isn't projected on, though those of Ca, Sr and Ba are. So the other atoms' figures take in part of that weight, and can read up to about a fifth higher than they would beside one of those three.", "The rest of the states lies in shells that aren't named, such as most elements' outer s, or in no orbital, as between the atoms. Most metals' empty p shells aren't projected on, so their neighbours' counts and shares take in part of that weight.", "The remaining notes are on the crystal's structure and ground state.", "Without a U, r²SCAN can turn an insulating oxide or halide with moments into a metal.", "r²SCAN can give a metal moments that are too large, or that the real one lacks, and can choose the wrong order."], "caution": "The crystal's structure or ground state is in some doubt; see the notes after the results.", "structure": {"cell": {"a": 8.124}, "sites": [["K", "8c", 0.25, 0.25, 0.25], ["Na", "2a", 0, 0, 0], ["Mg", "6b", 0, 0.5, 0.5], ["F", "12d", 0.25, 0, 0.5], ["F", "12e", 0.2658, 0, 0]], "relaxed_in": "r²SCAN", "starting_structure": "a calculated one from the Alexandria database"}, "values": {"filled_shells": {"K 3p": {"electrons_per_atom": 6.0, "centre_eV": -9.34, "lower_mark_eV": -9.4, "upper_mark_eV": -9.3}, "F 2p": {"electrons_per_atom": 5.8, "centre_eV": -1.08, "lower_mark_eV": -2.3, "upper_mark_eV": -0.3}}, "states_at_the_fermi_level_per_eV_per_atom": 0.54, "mean_states_per_eV_per_atom_in_ranges_from_the_fermi_level": {"−1.5 to 0 eV": 1.64, "−0.3 to 0 eV": 1.25, "0 to 0.3 eV": 0.17, "0 to 1.5 eV": 0.034}, "shares_at_the_fermi_level_percent": {"F 2p": 99, "the rest": 1}, "states_at_the_fermi_level_per_eV_per_atom_of_its_element": {"F 2p": 0.89}}, "ground_state": {"method": "r²SCAN", "program": "our DFT code", "energy_above_hull_meV_per_atom": 40, "magnetic_order": "ferromagnetic", "kind_of_order_is_decided_in_this_method": false}, "notes_on_the_results": {"notes": ["Within 1.5 eV of the Fermi level the density of states, per eV and atom and averaged over about 0.1 eV, is highest (2.26) at −0.50 eV. It stays above half of that from −1.73 to −0.12 eV, which reaches beyond those 1.5 eV. Within 1.5 eV of the Fermi level it is lowest (0.000) at the upper end of that range.", "The remaining notes are on the crystal's structure and ground state.", "The magnetic order is undecided, since the lowest states are too close to rank with confidence.", "The ground state's Fermi level lies less than 0.1 eV below a gap of about 8.1 eV, with 1 hole between them for every 20 atoms. A functional without exact exchange, or a high symmetry, can spread out a carrier that the real crystal traps."]}, "run_times": {"this_property": ["Our DFT code, r²SCAN single point with density of states (20 atoms, 6×6×6 k-mesh, 12×12×12 k-mesh for the density of states, spin-polarised): 48 s on 16 vCPUs (Intel Xeon)."]}}